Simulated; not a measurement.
{"formula": "C6H3OP", "space_group": "Pnma", "property": "band gap under pressure", "method": {"name": "r²SCAN+rVV10, from cells of slightly less and more volume with the shape and atoms relaxed, at 0 K", "program": "dft", "known_error": "In our tests of r²SCAN on nine mostly stiff crystals without moments, the gap's dE/d ln V was on average 1.0 eV from the measured one and its dE/dP 7 meV per GPa, though a soft crystal's error per GPa can be many times that."}, "notes": ["Its molecules, chains or layers are only weakly bound to one another, so the modulus, and any slope per GPa, is rough.", "The remaining notes are on the crystal's structure and ground state.", "In a crystal of molecules, the gap in r²SCAN+rVV10 was typically 35 to 45% narrower than by G₀W₀ in our tests."], "values": {"gap_slope_with_pressure_meV_per_GPa": -123, "gap_slope_with_log_volume_eV": 1.32, "least_direct_gap_slope_with_log_volume_eV": 1.32, "hydrostatic_bulk_modulus_GPa": 10.8}, "structure": {"cell": {"a": 6.759, "b": 9.63, "c": 9.12}, "sites": [["C", "4c", 0.1338, 0.25, 0.4749], ["C", "4c", 0.3086, 0.25, 0.5016], ["C", "8d", 0.11, 0.1078, 0.859], ["C", "8d", 0.1605, 0.0114, 0.783], ["H", "4c", -0.0216, 0.25, 0.4496], ["H", "8d", 0.2082, 0.5748, 0.7169], ["P", "4c", 0.0621, 0.25, 0.9698], ["O", "4c", 0.1815, 0.25, 0.1071]], "relaxed_in": "r²SCAN+rVV10", "starting_structure": "a measured one from the Crystallography Open Database"}, "ground_state": {"method": "r²SCAN+rVV10", "program": "dft", "energy_above_hull_meV_per_atom": 800, "band_gap_eV": 3.81, "magnetic_order": "none"}, "notes_on_the_results": {"notes": ["With 2% less and more volume (steps of 0.02 in ln V), and the shape and atoms relaxed, the pressure changes by +0.23 and −0.20 GPa, which is a bulk modulus of 10.8 GPa. Each 1% of volume changes a by 0.22%, b by 0.33% and c by 0.46%.", "The r²SCAN+rVV10 gap changes by −26 meV when squeezed and by +27 meV when stretched, so dE/d ln V is 1.32 eV and dE/dP is −123.0 meV per GPa.", "The gap stays direct, so the least direct gap has nearly the same slope.", "The remaining notes are on the crystal's structure and ground state.", "Its volume ends 5% smaller than in the measured structure from which it began. The calculation leaves out thermal and zero-point expansion."]}, "run_times": {"this_property": ["r²SCAN+rVV10 relaxation in a fixed cell, 8 runs (44 atoms, 72 k-points): from 14 s (1 step) to 35 s (5 steps) on 16 vCPUs (Intel Xeon), summing to 3.2 min.", "r²SCAN+rVV10 single point with band energies, 3 runs (44 atoms, 16 k-points): from 14 s (bands at 33 k-points) to 16 s (bands at 52 k-points) on 16 vCPUs (Intel Xeon), summing to 46 s.", "Together these used 63 vCPU-minutes."]}}